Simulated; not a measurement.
{"conductor": "NiAl (CsCl type)", "grain_boundary": "asymmetric 45.0° tilt boundary about [110], (-2 2 7)/(-5 5 3)", "series": ["Asymmetric tilt boundaries about [110] in NiAl (CsCl type)", "The asymmetric 45.0° tilt boundary about [110], (-2 2 7)/(-5 5 3) in cubic conductors"], "method_of_the_energies": "Plane-wave PAW DFT in our DFT code, at 0 K, without vibrations or spin–orbit coupling. The periodic cell has 262 atoms, and two boundaries about 25 Å apart, which an inversion makes alike. r²SCAN relaxed its atoms (to 0.015 eV/Å, on a coarser mesh, and without the program's test for saddles) and its third vector. The energies are single points on a mesh of 30 k-points in the whole zone, in a single layer along the normal, with a Gaussian smearing of 0.15 eV extrapolated to none, and with the search for lower electronic states on. Those in PBEsol and RPBE are on r²SCAN's structures, scaled evenly to each method's own bulk volume. The plane waves fade out smoothly around 480 eV in r²SCAN, 450 eV in PBEsol and 450 eV in RPBE. The boundary's energy is the excess over the perfect crystal, strained as each grain is, on the same k-points in the plane, so that much of their error cancels.", "method_of_the_resistance": "Landauer transmission at zero bias between two semi-infinite perfect crystals, from plane-wave PAW DFT in our DFT code, in r²SCAN, PBEsol and LAK (the meta-GGA of Lebeda, Aschebrock and Kümmel), all on one structure. The junction's potential comes from a slab of 291 atoms, with about 15 Å or more of each crystal, k-points that span 38 Å or more, a Gaussian smearing of 0.1 eV and no search for lower electronic states. Each crystal's potential comes from a bulk run of its own. The plane waves fade out smoothly around 480 eV in r²SCAN, 360 eV in PBEsol and 570 eV in LAK. The conductance per area, G, is averaged over the electrons' energies at 300 K, with the atoms at rest, and is summed over 74 inequivalent k-points in r²SCAN, on a fixed mesh of 24×6. With G₁ and G₂ the perfect crystals' ballistic conductances, the specific resistance is 1/G − (1/G₁ + 1/G₂)/2, a formula that takes the arriving electrons' directions to be randomised. 1 fΩ m² is 10⁻¹⁵ Ω m². The junction is one boundary of the periodic cell, cut midway to the next on each side, and not relaxed again. The program's second, refined self-consistent run was left out.", "structure_found_by": "Learned potentials only proposed the structures. 4 independent searches, and one more from their best, made 20,644 trials on the learned NEP89 and PET-MAD-XS, many with annealing, that varied the grains' slide and the boundary's number of atoms, and exchanged unlike atoms, at the crystal's own composition. The learned PET-MAD ranked the best, and another learned potential annealed the lowest again. r²SCAN relaxed 13 candidates, and this is the lowest that ended soundly, as the relaxation's mesh ranked them. No larger repeat was tried, and the search kept the boundary to a layer about 10 Å thick.", "tests": "These tests began from our usual meshes, which have a single layer of k-points along the normal. We tested one randomly drawn high-angle boundary in each of nine conductors, in r²SCAN. Grains about 1.7 times as thick changed the energy by at most 3%. Outside MoSi2, they changed the resistance by 4% in Cu and by under 2% in the rest. In six, 18 Å of each crystal in place of 11, and a finer sum over k-points, each changed the resistance by under 1%. MoSi2's changed by 7% with a longer slab and by 2% with a finer sum. Searches twice as long, from other seeds, changed the energy by at most 1.9% for eight boundaries in elemental metals and eight in compounds, but two of their resistances by 5 and 9%. For one boundary each in CoAl, RhAl, IrAl, NiSi and NiSi2, 22 Å of each crystal in place of 15 changed the resistance by at most 0.4%, though a crystal's potential had strayed by up to 0.5 eV. On 15 ordered grain boundaries in 11 conductors, 25 Å of each crystal in the slab changed the resistance by at most 0.5%. As a second code, SIESTA with TBtrans repeated 21 of our smaller general boundaries and faults in PBEsol, on the same structures and by the same formula. Of those, 9 had guests, and all were drawn at random. Our DFT code's whole resistance differed from SIESTA's by a median 0.9%, and by at most 19%.", "lab_check": "We found no usable measurement of the resistance of a boundary or fault in such a compound. On elemental metals' clean boundaries this method missed its lab check, as in earlier studies, since real polycrystals resisted up to several times as much. These energies haven't been compared with measurements.", "geometry": {"chosen": "As one of a series of tilts about [110], with unlike planes on the two sides.", "lower grain": {"plane": "(-2 2 7)", "along_x": "[-1 -1 0]"}, "upper grain": {"plane": "(-5 5 3)", "along_x": "[-1 -1 0]"}, "disorientation_deg": 45.0, "that_smallest_equivalent_rotation's_axis_from_the_boundary's_normal_deg": 90, "largest_strain_of_either_grain_in_the_plane_percent": 0.87, "r²SCAN_lattice_constants_A": [2.864, 2.864, 2.864]}, "energy_J_m2": {"r²SCAN": 1.16, "PBEsol": 1.06, "RPBE": 0.95}, "resistance": {"r²SCAN": {"specific_resistance_fOhm_m2": 0.861, "conductance_per_fOhm_m2": 0.5476, "perfect_crystal's_ballistic_conductance_per_fOhm_m2": {"lower grain": 1.01, "upper grain": 1.07}, "percent_of_channels_reflected": {"lower grain": 45.6, "upper grain": 48.7}, "percent_that_must_reflect_for_want_of_a_channel_at_the_same_wavevector_of_this_cell": {"lower grain": 8.0, "upper grain": 14.0}, "change_in_the_resistance_on_every_other_k_point_percent": -2.3}, "PBEsol": {"specific_resistance_fOhm_m2": 0.823, "conductance_per_fOhm_m2": 0.5603, "perfect_crystal's_ballistic_conductance_per_fOhm_m2": {"lower grain": 1.01, "upper grain": 1.07}, "percent_of_channels_reflected": {"lower grain": 44.5, "upper grain": 47.7}, "percent_that_must_reflect_for_want_of_a_channel_at_the_same_wavevector_of_this_cell": {"lower grain": 8.0, "upper grain": 14.0}, "change_in_the_resistance_on_every_other_k_point_percent": -2.0}, "LAK": {"specific_resistance_fOhm_m2": 0.916, "conductance_per_fOhm_m2": 0.5312, "perfect_crystal's_ballistic_conductance_per_fOhm_m2": {"lower grain": 1.0, "upper grain": 1.07}, "percent_of_channels_reflected": {"lower grain": 47.1, "upper grain": 50.2}, "percent_that_must_reflect_for_want_of_a_channel_at_the_same_wavevector_of_this_cell": {"lower grain": 8.0, "upper grain": 13.0}, "change_in_the_resistance_on_every_other_k_point_percent": -2.2}}, "its_range_across_methods_as_percent_of_their_mean": 10.7, "resistivity_that_one_such_boundary_across_a_line_every_10_nm_would_add_uOhm_cm": {"r²SCAN": 8.61, "PBEsol": 8.23, "LAK": 9.16}, "resistance_over_that_of_a_wall_that_scatters_every_electron_at_random": {"r²SCAN": 0.89, "PBEsol": 0.86, "LAK": 0.95}, "copper_by_the_same_methods": {"of": "the same boundary", "specific_resistance_fOhm_m2": {"r²SCAN": 0.17, "PBEsol": 0.17, "LAK": 0.175}, "this_one's_over_that": {"r²SCAN": 5.1, "PBEsol": 4.8, "LAK": 5.2}}, "another_form_of_this_boundary": {"about": "In r²SCAN, the next form, as the relaxation's mesh ranked them.", "energy_J_m2": 1.19, "specific_resistance_fOhm_m2": 0.869}, "the_boundary": {"about": "In r²SCAN, against the perfect crystal with as many atoms. An atom is disturbed if its dozen or so nearest neighbours lie, as a root mean square, over 0.25 Å from their places on either side, where one of the wrong element counts as missing.", "repeat's_area_A2": 62.5, "excess_volume_A3_per_A2": 0.35, "disturbed_atoms_per_nm2": 41.6, "thickness_of_their_layer_A": 6.1, "change_in_pairs_within_2.67_A_per_nm2": {"Al–Al": 1.6, "Al–Ni": -36.8, "Ni–Ni": 17.6}, "shortest_distances_A": {"Al–Al": {"here": 2.58, "in_the_bulk": 2.86}, "Al–Ni": {"here": 2.26, "in_the_bulk": 2.48}, "Ni–Ni": {"here": 2.34, "in_the_bulk": 2.86}}, "roomiest_hole's_distance_to_its_atoms_A": {"here": 2.05, "in_the_bulk": 1.6}}, "structure": {"repeat_in_the_plane_A": [[4.05, 0.0, 0.0], [2.025, 15.4213, 0.0]], "lower_crystal": {"fills_the_heights_below_A": -0.094, "vectors_A": [[-4.05, 0.0, 0.0], [2.025, -15.4213, 0.0], [-2.025, 6.7624, 0.3777]], "atoms_A": [["Ni", 3.038, 7.174, -1.322], ["Al", 1.013, 7.711, 0.0]]}, "atoms_between_A": [["Al", 1.012, 7.711, 0.0], ["Ni", 3.038, 3.376, 0.196], ["Al", 3.038, 14.475, 0.376], ["Ni", 5.063, 10.146, 0.557], ["Al", 3.037, 5.81, 0.76], ["Ni", 1.011, 1.478, 0.946], ["Al", 5.062, 12.579, 1.127], ["Ni", 3.037, 8.252, 1.316], ["Al", 1.011, 3.911, 1.518], ["Ni", 5.062, 15.009, 1.707], ["Al", 3.037, 10.687, 1.879], ["Ni", 1.011, 6.352, 2.078], ["Al", 3.036, 2.015, 2.275], ["Ni", 3.036, 13.111, 2.446], ["Al", 5.061, 8.789, 2.633], ["Ni", 3.035, 4.447, 2.834], ["Al", 1.011, 0.121, 3.03], ["Ni", 5.061, 11.226, 3.207], ["Al", 3.035, 6.887, 3.388], ["Ni", 1.01, 2.55, 3.602], ["Al", 5.06, 13.65, 3.783], ["Ni", 3.035, 9.326, 3.944], ["Al", 1.009, 4.985, 4.154], ["Ni", 3.035, 0.656, 4.362], ["Al", 3.035, 11.759, 4.532], ["Ni", 1.009, 7.426, 4.7], ["Al", 3.035, 3.091, 4.914], ["Ni", 3.035, 14.18, 5.106], ["Al", 5.059, 9.867, 5.272], ["Ni", 3.034, 5.54, 5.464], ["Al", 1.009, 1.182, 5.678], ["Ni", 5.059, 12.295, 5.871], ["Al", 3.034, 7.98, 6.015], ["Ni", 1.009, 3.623, 6.251], ["Al", 5.059, 14.713, 6.449], ["Ni", 3.034, 10.391, 6.597], ["Al", 1.008, 6.066, 6.78], ["Ni", 3.033, 1.708, 6.988], ["Al", 3.033, 12.831, 7.194], ["Ni", 5.058, 8.528, 7.338], ["Al", 3.033, 4.157, 7.515], ["Ni", 3.032, 15.263, 7.792], ["Al", 5.058, 10.94, 7.933], ["Ni", 3.033, 6.65, 8.056], ["Al", 1.007, 2.249, 8.317], ["Ni", 5.057, 13.348, 8.541], ["Al", 3.033, 9.047, 8.719], ["Ni", 1.007, 4.636, 8.853], ["Al", 3.032, 0.358, 9.126], ["Ni", 3.033, 11.466, 9.264], ["Al", 1.007, 7.203, 9.366], ["Ni", 3.031, 2.774, 9.588], ["Al", 3.032, 13.888, 9.857], ["Al", 3.032, 5.207, 10.018], ["Ni", 5.057, 9.662, 10.026], ["Ni", 1.006, 1.015, 10.441], ["Al", 5.057, 12.029, 10.637], ["Ni", 3.031, 7.577, 10.844], ["Al", 1.006, 3.379, 11.156], ["Ni", 5.057, 14.346, 11.172], ["Ni", 1.006, 5.769, 11.216], ["Al", 3.032, 10.159, 11.417], ["Al", 3.031, 1.506, 11.781], ["Al", 5.056, 8.369, 11.993], ["Ni", 3.032, 12.574, 12.078], ["Al", 3.032, 14.979, 12.351], ["Al", 3.031, 5.26, 12.595], ["Ni", 5.056, 10.905, 12.734], ["Ni", 1.006, 1.789, 13.112], ["Ni", 1.005, 6.495, 13.441], ["Al", 5.056, 13.384, 13.623], ["Al", 3.031, 7.771, 13.67], ["Ni", 3.03, 3.074, 13.777], ["Al", 1.005, 4.214, 14.233], ["Al", 3.03, 10.485, 14.258], ["Ni", 5.055, 8.983, 14.361], ["Ni", 3.029, 14.913, 14.626], ["Al", 3.029, 0.829, 14.694], ["Ni", 3.031, 5.577, 14.982], ["Ni", 5.055, 11.478, 15.256], ["Ni", 1.005, 2.105, 15.57], ["Al", 1.006, 6.914, 15.665], ["Al", 3.03, 12.826, 15.708], ["Ni", 3.031, 8.267, 16.061], ["Al", 3.03, 3.441, 16.16], ["Ni", 5.055, 14.147, 16.165], ["Al", 5.056, 9.5, 16.672], ["Ni", 1.005, 4.751, 16.736], ["Al", 1.005, 0.038, 16.907], ["Ni", 3.031, 10.794, 17.024], ["Ni", 3.03, 1.329, 17.336], ["Al", 3.03, 6.101, 17.376], ["Al", 5.055, 12.096, 17.632], ["Ni", 1.006, 7.427, 17.993], ["Al", 1.005, 2.636, 17.997], ["Ni", 3.03, 13.376, 18.172], ["Al", 3.031, 8.72, 18.489], ["Ni", 3.031, 3.967, 18.591], ["Al", 5.055, 14.672, 18.713], ["Ni", 5.056, 10.022, 19.044], ["Al", 1.005, 5.269, 19.18], ["Ni", 1.005, 0.546, 19.319], ["Al", 3.031, 11.303, 19.52], ["Ni", 3.031, 6.594, 19.784], ["Al", 3.03, 1.846, 19.842], ["Ni", 5.056, 12.578, 20.087], ["Al", 5.056, 7.907, 20.361], ["Ni", 1.005, 3.145, 20.443], ["Al", 3.031, 13.882, 20.621], ["Ni", 3.031, 9.216, 20.91], ["Al", 3.03, 4.468, 21.024], ["Ni", 5.056, 15.171, 21.179], ["Al", 5.056, 10.513, 21.448], ["Ni", 1.005, 5.778, 21.608], ["Al", 1.006, 1.061, 21.743], ["Ni", 3.031, 11.808, 21.98], ["Al", 3.031, 7.103, 22.195], ["Ni", 3.031, 2.365, 22.299], ["Al", 5.056, 13.105, 22.525], ["Ni", 5.056, 8.422, 22.765], ["Al", 1.005, 3.676, 22.882], ["Ni", 3.031, 14.402, 23.062], ["Al", 3.031, 9.72, 23.326], ["Ni", 3.031, 4.994, 23.452], ["Al", 3.031, 0.275, 23.623], ["Ni", 5.056, 11.031, 23.87], ["Al", 1.006, 6.301, 24.041], ["Ni", 1.006, 1.576, 24.171], ["Al", 3.031, 12.317, 24.42], ["Ni", 3.03, 7.618, 24.616], ["Al", 3.031, 2.879, 24.739], ["Ni", 5.056, 13.611, 24.964]], "upper_crystal": {"fills_the_heights_above_A": 25.058, "vectors_A": [[-4.05, 0.0, 0.0], [2.025, -15.4213, 0.0], [-2.025, 6.0099, 0.374]], "atoms_A": [["Ni", -1.019, -1.811, 24.964], ["Al", -3.044, -0.506, 25.525]]}}, "run_times": ["r²SCAN relaxation of the bulk, in our DFT code (2 atoms): 6 s on 16 vCPUs (AMD EPYC).", "r²SCAN relaxation of the two strained crystals, in our DFT code (2 atoms): 20 s on one H100.", "search for the boundary's low forms, on the learned potentials NEP89, PET-MAD-XS and PET-MAD, 5 runs: 7,768 to 7,811 s each on 32 vCPUs (AMD EPYC, Intel Xeon).", "anneals by molecular dynamics, and relaxations with a learned potential, and not DFT, 3 runs (256 to 266 atoms): 263 to 435 s each on one shared H100.", "r²SCAN relaxation of a form of the boundary, in our DFT code, 13 runs (254 to 266 atoms): 158 to 754 s each on 16 vCPUs (AMD EPYC, AMD EPYC 9755, AMD EPYC 9R45, Intel Xeon, Intel Xeon 6975P-C, Intel Xeon Platinum 8488C).", "r²SCAN single points of the grains' perfect crystals, in our DFT code (2 atoms): 9 s on 16 vCPUs (AMD EPYC 9755).", "r²SCAN single point of the bicrystal, in our DFT code, 2 runs (262 to 266 atoms): 77 to 93 s each on one H100.", "r²SCAN single points of the grains' perfect crystals, in our DFT code (2 atoms): 20 s on one H100.", "PBEsol relaxation of the bulk, in our DFT code (2 atoms): 6 s on 16 vCPUs (AMD EPYC).", "PBEsol single point of the bicrystal, in our DFT code (262 atoms): 45 s on one H100.", "PBEsol single points of the grains' perfect crystals, in our DFT code (2 atoms): 15 s on one H100.", "RPBE relaxation of the bulk, in our DFT code (2 atoms): 6 s on 16 vCPUs (AMD EPYC).", "RPBE single point of the bicrystal, in our DFT code (262 atoms): 46 s on one H100.", "RPBE single points of the grains' perfect crystals, in our DFT code (2 atoms): 22 s on one H100.", "r²SCAN transmission in our DFT code, 2 runs (291 to 293 atoms): 141 to 156 s each on one H100.", "PBEsol transmission in our DFT code (291 atoms): 126 s on one H100.", "LAK transmission in our DFT code (291 atoms): 158 s on one H100."]}